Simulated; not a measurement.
{"formula": "Cu5(NH3)4(CN)6", "space_group": "P2_1/c", "property": "orbital make-up of the electronic states", "method": {"name": "r²SCAN+rVV10, with Löwdin's projections of the states", "program": "our DFT code", "known_error": "In our tests on 61 crystals, our DFT code and VASP agreed within 0.05 eV on a centre and 1 point on a share nine times in ten, but another choice of orbitals often changes a share by 10 to 60% of itself, and typically moves a centre by 0.1 eV, or by 0.3 for an early metal's d and 0.7 for a metal's p."}, "notes": ["Our DFT code projects the states on free atoms' orbitals, made orthogonal by Löwdin's method, and our own script averages over energy, so counts and shares are approximate.", "A shell's centre is the mean energy of the middle 80% of its filled states, over all its element's atoms, and its marks are the means around their 10% and 90% points. Its count includes its share of the bonds, so a formally empty shell has one too.", "What a shell has below the lowest energy that is counted, as in the 2s bands of N, O and F, is left out, so its count can be short.", "Energies are from the valence-band top, and states are counted down to −12 eV. A shell may have gaps between its marks, so its centre is a mean and needn't be a level. Weight in a distant band can pull a mark far out, and the centre too.", "The shares of the highest filled and the lowest empty state are means over any states that are degenerate with them. Those within 0.3 eV can differ, since a flatter band nearby can outweigh that state.", "The rest of the states lies in shells that aren't named, such as most elements' outer s, or in no orbital, as between the atoms. Most metals' empty p shells aren't projected on, so their neighbours' counts and shares take in part of that weight.", "The remaining notes are on the crystal's structure and ground state.", "Without a U, the gap in r²SCAN+rVV10 of a compound with moments on an open d shell can be several times too narrow.", "r²SCAN+rVV10 can choose the wrong magnetic order, or give one to a crystal that really has none."], "caution": "The crystal's structure or ground state is in some doubt; see the notes after the results.", "structure": {"cell": {"a": 7.135, "b": 8.821, "c": 12.654, "beta": 120.45}, "sites": [["Cu", "2a", 0, 0, 0], ["Cu", "4e", 0.3266, 0.1035, 0.5403], ["Cu", "4e", 0.3602, 0.0996, 0.8019], ["C", "4e", 0.0974, 0.015, 0.6825], ["C", "4e", 0.3981, 0.1968, 0.0828], ["C", "4e", 0.4598, 0.204, 0.354], ["N", "4e", 0.0631, 0.0394, 0.3948], ["N", "4e", 0.0875, 0.6566, 0.4177], ["N", "4e", 0.1243, 0.6231, 0.6562], ["N", "4e", 0.4513, 0.07, 0.1071], ["N", "4e", 0.4718, 0.582, 0.1122], ["H", "4e", 0.0051, 0.6501, 0.6748], ["H", "4e", 0.0338, 0.1763, 0.17], ["H", "4e", 0.1271, 0.7598, 0.4595], ["H", "4e", 0.2207, 0.6201, 0.415], ["H", "4e", 0.1945, 0.7227, 0.6544], ["H", "4e", 0.2399, 0.5633, 0.7295]], "relaxed_in": "r²SCAN+rVV10", "starting_structure": "a measured one from the Crystallography Open Database"}, "values": {"filled_shells": {"Cu 3d": {"electrons_per_atom": 9.6, "centre_eV": -1.74, "lower_mark_eV": -4.5, "upper_mark_eV": -0.5}, "C 2p": {"electrons_per_atom": 2.6, "centre_eV": -4.36, "lower_mark_eV": -6.6, "upper_mark_eV": -1.8}, "N 2p": {"electrons_per_atom": 4.0, "centre_eV": -5.68, "lower_mark_eV": -8.4, "upper_mark_eV": -2.6}, "H 1s": {"electrons_per_atom": 0.5, "centre_eV": -8.06, "lower_mark_eV": -8.7, "upper_mark_eV": -6.2}}, "shares_within_0.3_eV_of_the_valence_band_top_percent": {"Cu 3d": 67, "N 2p": 12, "C 2p": 8, "the rest": 13}, "shares_within_0.3_eV_of_the_conduction_band_bottom_percent": {"Cu 3d": 58, "N 2p": 32, "H 1s": 1, "the rest": 9}, "shares_of_the_highest_filled_state_percent": {"Cu 3d": 65, "N 2p": 14, "C 2p": 7, "H 1s": 1, "the rest": 13}, "shares_of_the_lowest_empty_state_percent": {"Cu 3d": 58, "N 2p": 31, "H 1s": 1, "the rest": 10}}, "ground_state": {"method": "r²SCAN+rVV10", "program": "our DFT code", "energy_above_hull_meV_per_atom": 170, "magnetic_order": "antiferromagnetic"}, "notes_on_the_results": {"notes": ["The remaining notes are on the crystal's structure and ground state.", "Its volume ends 9% smaller and its cell's a ends 7% shorter than in the measured structure from which it began. The calculation leaves out thermal and zero-point expansion.", "The spins lie 7.1 Å or more apart and hardly couple, so they would be paramagnetic at all but the lowest temperatures."]}, "run_times": {"this_property": ["Our DFT code, r²SCAN+rVV10 single point with density of states (66 atoms, 36 k-points, 280-point k-mesh for the density of states, spin-polarised): 7.5 min on 16 vCPUs (AMD EPYC)."]}}